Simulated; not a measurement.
{"material": "amorphous SiO₂/largely crystalline HfO₂ with an oxide layer of 75% Ba and 25% Ta", "family": "dipole layers between amorphous silica and largely crystalline hafnia", "design": {"dopant": "Ta", "codopant": "Ba", "share": 75}, "added_cations_1e14_per_cm2": {"Ba": 5.44, "Ta": 1.81}, "method": "Learned potentials made this structure. NEP89 quenched the two films, and PET-MAD relaxed them, and then, with every mass set to 25 u, melted the middle of the stack at 5000 K, held it at 3200 K for 4.5 ps, cooled it to 1400 K in 9 ps and then to 100 K, and relaxed it. r²SCAN at 500 eV (PAW, Γ point, dipole correction) then relaxed it for up to 12 steps, towards 0.12 eV/Å. Atoms tagged 0 stayed where the potentials put them, and those tagged 2 moved as one body. The undoped stacks' and crystalline oxides' values were calculated beforehand in the DFT code, with the same PAW files. A threshold shift is the vacuum step of a blank, which is the same stack with a layer of HfO₂, less this stack's.", "check_against_measurements": "This method missed its check: for six elements, differences between mean shifts were 0.32 V off, where 0.25 was allowed and predicting no change gives 0.44. That supports a large change's direction, and not its size. The other quantities are unchecked. No measured shift was compared for Ba.", "limits": "There is no silicon channel, gate metal or fixed charge, and the layer was put at the interface by hand. The potentials have no explicit long-range electrostatics. PET-MAD's energies favour large dipoles more than r²SCAN's do, so it probably exaggerates differences between layers. The slab's free faces can set its gap. The melt's height is fixed by an assumed volume for each oxide, which the added thickness mostly repeats.", "note": "This is one small glass. Its step scatters from glass to glass by 0.6 to 1.2 V, depending on the layer, so only the mean of many is a prediction. A state's shares are as the DFT code divides it among the atoms, and another division would give other shares.", "zero_of_the_shifts": "The blank only adds HfO₂ to HfO₂, which should shift nothing, yet its vacuum step lies 0.26 ± 0.05 V from that of the stack with no layer, for an unknown cause. So the zero of these shifts is unsure by about that much, and those from the blank were mostly more negative than the measured ones.", "threshold_shift_of_all_cells_V": {"mean": -1.09, "standard_error": 0.079, "cells": 127, "mean_from_the_stack_with_no_layer": -0.825}, "r2SCAN": {"vacuum_step_hafnia_less_silica_eV": 0.113, "slab_gap_eV": 3.422, "highest_filled_state_shares": {"O": 0.95, "Si": 0.0, "Hf": 0.04, "Ba": 0.0, "Ta": 0.0}, "lowest_empty_state_shares": {"O": 0.35, "Si": 0.01, "Hf": 0.05, "Ba": 0.02, "Ta": 0.57}, "threshold_shift_V": -0.847, "largest_force_left_eV_per_angstrom": 0.085, "dopants": {"Ba": {"effective_coordination_number": 5.76, "oxygen_bond_angstrom": 2.757, "share_of_its_oxygens_on_Si": 0.45, "share_of_its_oxygens_on_Hf": 0.61}, "Ta": {"effective_coordination_number": 5.29, "oxygen_bond_angstrom": 1.968, "share_of_its_oxygens_on_Si": 0.4, "share_of_its_oxygens_on_Hf": 0.5}}, "Si_O_Si_bridges": 43, "oxygens_on_one_Si": 10, "O_O_bonds": 0}, "structure_from_the_learned_potentials": {"cell_angstrom": [10.5, 10.5, 30.0], "elements": "O O Si O O O O O O O Si O O O Si Si O O Si Si O O Si Si O O Si O Si Si O Si Si Si Si Si O Si Si O Si O Si O O O O O Si O O O O O O Si O O O O O O O Si O O Si O O O O O O Hf Hf Hf O O O Hf O O O O O Hf O O O Hf Hf Hf O O O Hf O O O O O Hf O O O O O O O Hf O O O O Hf O Hf O O Hf Hf O O O Hf O O O O O Hf O Hf Hf Hf Hf O Hf O O O Hf O Hf O Ba Ba O O Ba O Ta Ba O Ba Ta O O O O O O Ba", "tags": "1010001011010010111101101000001110001111111110101111000010000010000101112211222121112211111212222121121221212212111112122111222222211112111222211111111111111111111", "positions_angstrom": [[8.083, 8.801, 10.06], [10.096, 2.97, 6.19], [1.205, 10.106, 11.331], [10.276, 7.886, 8.313], [8.275, 9.634, 7.669], [0.673, 5.413, 7.431], [8.128, 4.429, 10.638], [6.567, 9.819, 5.524], [1.148, 6.27, 9.925], [1.18, 1.143, 11.947], [7.968, 6.648, 6.539], [4.266, 0.339, 10.284], [10.433, 0.871, 7.734], [6.603, 4.826, 8.531], [7.034, 8.107, 11.123], [10.237, 1.318, 6.179], [4.747, 3.173, 15.902], [10.282, 2.843, 13.452], [9.791, 2.61, 15.016], [1.886, 5.008, 10.624], [8.426, 7.992, 5.683], [3.604, 2.728, 11.268], [4.222, 4.103, 11.883], [3.906, 7.888, 8.089], [2.613, 4.219, 9.417], [9.047, 0.356, 5.555], [1.273, 0.52, 8.565], [5.052, 3.951, 6.709], [8.095, 9.594, 6.057], [8.754, 8.41, 8.621], [5.584, 4.383, 11.04], [4.101, 9.377, 10.778], [3.105, 2.688, 9.701], [2.573, 0.771, 6.025], [4.541, 2.48, 7.16], [5.128, 10.182, 6.19], [2.656, 9.378, 11.725], [0.29, 2.54, 11.937], [9.067, 9.212, 12.938], [8.004, 8.041, 12.431], [6.733, 5.093, 10.117], [5.641, 8.937, 11.444], [4.508, 2.453, 14.473], [0.938, 3.952, 11.438], [3.119, 5.298, 11.72], [2.347, 10.496, 7.461], [4.796, 3.734, 13.363], [4.578, 6.407, 7.94], [8.686, 3.065, 9.777], [9.55, 2.27, 10.94], [6.665, 6.616, 10.659], [7.479, 2.171, 9.37], [7.896, 7.128, 8.108], [5.435, 1.147, 6.872], [3.135, 2.264, 6.364], [9.962, 4.317, 7.152], [8.188, 0.044, 13.22], [4.354, 2.448, 8.766], [2.32, 7.533, 7.85], [6.473, 6.124, 6.181], [8.878, 5.3, 6.428], [1.109, 0.936, 5.344], [3.965, 8.24, 9.653], [0.96, 6.769, 8.325], [9.624, 3.639, 8.599], [4.681, 8.892, 7.075], [5.628, 5.337, 7.332], [1.809, 1.818, 9.355], [3.78, 10.468, 5.266], [10.405, 9.4, 11.992], [9.853, 4.086, 15.736], [0.99, 9.957, 9.739], [5.821, 5.697, 22.724], [7.075, 2.195, 24.305], [6.206, 2.949, 17.311], [5.763, 2.162, 20.576], [8.544, 5.699, 22.91], [5.821, 2.196, 22.723], [5.783, 0.446, 24.68], [10.302, 0.381, 17.555], [5.782, 7.452, 24.679], [10.476, 1.98, 18.7], [8.83, 10.249, 16.274], [9.69, 9.47, 18.948], [0.529, 3.948, 24.671], [9.66, 7.447, 23.198], [9.852, 3.933, 21.035], [9.723, 7.606, 21.021], [7.494, 6.597, 20.217], [2.018, 8.069, 17.32], [8.675, 5.108, 17.074], [7.078, 9.194, 24.305], [6.956, 9.022, 15.236], [3.296, 2.198, 22.919], [5.824, 9.192, 22.722], [9.658, 3.947, 23.197], [0.529, 0.447, 24.672], [4.299, 7.292, 21.029], [8.545, 9.196, 22.911], [4.58, 3.879, 21.146], [9.837, 5.48, 18.614], [4.408, 7.45, 23.209], [2.605, 6.054, 17.506], [8.225, 7.445, 24.728], [2.97, 3.947, 24.731], [7.943, 7.532, 17.617], [5.782, 3.95, 24.68], [3.051, 8.272, 15.744], [8.223, 3.947, 24.724], [1.82, 9.196, 24.305], [1.403, 7.377, 19.697], [0.528, 7.447, 24.672], [2.325, 9.931, 20.252], [8.154, 3.293, 18.018], [6.038, 5.386, 20.641], [2.999, 1.991, 14.451], [8.852, 2.586, 19.854], [0.572, 5.691, 22.715], [6.77, 4.793, 16.487], [1.822, 5.695, 24.304], [7.077, 5.697, 24.305], [6.194, 9.089, 19.479], [7.437, 1.247, 19.998], [6.48, 1.073, 16.661], [9.659, 0.448, 23.199], [3.293, 9.2, 22.919], [2.969, 0.448, 24.734], [3.294, 5.699, 22.918], [0.568, 2.195, 22.717], [8.225, 0.446, 24.727], [4.41, 0.448, 23.21], [10.054, 0.49, 21.101], [7.975, 8.308, 19.491], [0.506, 9.278, 20.598], [4.317, 9.174, 20.254], [4.41, 3.95, 23.208], [0.038, 7.869, 16.694], [3.155, 6.213, 19.456], [1.894, 4.777, 19.994], [0.57, 9.192, 22.717], [8.542, 2.196, 22.911], [1.822, 2.197, 24.303], [2.968, 7.447, 24.732], [0.15, 5.759, 20.378], [9.754, 8.664, 14.273], [5.334, 7.211, 16.754], [6.347, 1.23, 11.27], [4.973, 2.557, 18.761], [1.542, 10.114, 17.273], [7.608, 4.745, 13.707], [3.681, 8.238, 18.576], [8.879, 8.172, 15.959], [2.128, 3.607, 16.781], [7.158, 3.758, 20.496], [1.99, 2.137, 20.578], [7.219, 0.387, 15.102], [8.502, 6.422, 15.329], [0.259, 1.608, 15.806], [8.227, 2.206, 14.91], [5.666, 1.307, 14.115], [4.556, 0.576, 21.059], [5.015, 5.596, 18.95], [1.948, 10.214, 14.568]]}, "structure_after_r2SCAN": {"cell_angstrom": [10.5, 10.5, 30.0], "elements": "O O Si O O O O O O O Si O O O Si Si O O Si Si O O Si Si O O Si O Si Si O Si Si Si Si Si O Si Si O Si O Si O O O O O Si O O O O O O Si O O O O O O O Si O O Si O O O O O O Hf Hf Hf O O O Hf O O O O O Hf O O O Hf Hf Hf O O O Hf O O O O O Hf O O O O O O O Hf O O O O Hf O Hf O O Hf Hf O O O Hf O O O O O Hf O Hf Hf Hf Hf O Hf O O O Hf O Hf O Ba Ba O O Ba O Ta Ba O Ba Ta O O O O O O Ba", "tags": "1010001011010010111101101000001110001111111110101111000010000010000101112211222121112211111212222121121221212212111112122111222222211112111222211111111111111111111", "positions_angstrom": [[8.089, 8.805, 10.055], [10.096, 2.97, 6.19], [1.224, 10.105, 11.334], [10.276, 7.886, 8.313], [8.275, 9.634, 7.669], [0.673, 5.413, 7.431], [8.146, 4.45, 10.624], [6.567, 9.819, 5.524], [1.163, 6.275, 9.917], [1.199, 1.147, 11.937], [7.968, 6.648, 6.539], [4.307, 0.363, 10.33], [10.433, 0.871, 7.734], [6.603, 4.826, 8.531], [7.059, 8.12, 11.142], [10.237, 1.318, 6.179], [4.913, 3.281, 15.917], [10.412, 2.896, 13.474], [9.961, 2.703, 15.05], [1.92, 5.02, 10.613], [8.426, 7.992, 5.683], [3.61, 2.751, 11.277], [4.247, 4.122, 11.883], [3.906, 7.888, 8.089], [2.646, 4.231, 9.405], [9.047, 0.356, 5.555], [1.273, 0.52, 8.565], [5.052, 3.951, 6.709], [8.095, 9.594, 6.057], [8.754, 8.41, 8.621], [5.582, 4.396, 11.004], [4.123, 9.392, 10.791], [3.116, 2.694, 9.712], [2.573, 0.771, 6.025], [4.541, 2.48, 7.16], [5.128, 10.182, 6.19], [2.678, 9.379, 11.723], [0.328, 2.556, 11.947], [9.114, 9.252, 12.955], [8.026, 8.091, 12.451], [6.747, 5.106, 10.12], [5.649, 8.923, 11.462], [4.641, 2.531, 14.509], [0.978, 3.951, 11.403], [3.142, 5.321, 11.712], [2.347, 10.496, 7.461], [4.852, 3.793, 13.357], [4.578, 6.407, 7.94], [8.698, 3.079, 9.799], [9.563, 2.305, 10.975], [6.697, 6.631, 10.665], [7.493, 2.177, 9.398], [7.896, 7.128, 8.108], [5.435, 1.147, 6.872], [3.135, 2.264, 6.364], [9.962, 4.317, 7.152], [8.269, 0.106, 13.228], [4.354, 2.448, 8.766], [2.32, 7.533, 7.85], [6.473, 6.124, 6.181], [8.878, 5.3, 6.428], [1.109, 0.936, 5.344], [3.983, 8.282, 9.636], [0.96, 6.769, 8.325], [9.624, 3.639, 8.599], [4.681, 8.892, 7.075], [5.628, 5.337, 7.332], [1.822, 1.828, 9.334], [3.78, 10.468, 5.266], [10.407, 9.396, 11.943], [10.014, 4.178, 15.764], [1.022, 9.958, 9.736], [6.028, 5.824, 22.777], [7.283, 2.322, 24.358], [6.358, 3.053, 17.358], [5.953, 2.294, 20.636], [8.751, 5.826, 22.963], [6.029, 2.323, 22.776], [5.991, 0.573, 24.733], [10.491, 0.5, 17.595], [5.989, 7.579, 24.732], [10.66, 2.109, 18.719], [9.018, 10.366, 16.286], [9.877, 9.602, 18.984], [0.736, 4.075, 24.725], [9.867, 7.574, 23.251], [10.051, 4.053, 21.079], [9.918, 7.727, 21.068], [7.665, 6.756, 20.272], [2.21, 8.209, 17.386], [8.852, 5.188, 17.132], [7.285, 9.321, 24.358], [7.121, 9.124, 15.31], [3.503, 2.325, 22.972], [6.031, 9.319, 22.775], [9.866, 4.074, 23.25], [0.737, 0.574, 24.725], [4.494, 7.415, 21.076], [8.753, 9.323, 22.964], [4.778, 4.013, 21.189], [10.019, 5.569, 18.66], [4.615, 7.577, 23.263], [2.802, 6.188, 17.558], [8.432, 7.572, 24.781], [3.178, 4.074, 24.785], [8.134, 7.678, 17.682], [5.99, 4.077, 24.733], [3.23, 8.399, 15.8], [8.43, 4.074, 24.777], [2.028, 9.323, 24.358], [1.583, 7.494, 19.724], [0.736, 7.574, 24.725], [2.505, 10.047, 20.307], [8.318, 3.387, 18.042], [6.229, 5.519, 20.696], [3.149, 2.031, 14.484], [9.042, 2.709, 19.907], [0.779, 5.818, 22.769], [6.942, 4.892, 16.505], [2.029, 5.822, 24.357], [7.284, 5.824, 24.358], [6.371, 9.228, 19.519], [7.628, 1.377, 20.065], [6.62, 1.172, 16.708], [9.866, 0.575, 23.252], [3.501, 9.327, 22.972], [3.177, 0.575, 24.787], [3.502, 5.826, 22.971], [0.776, 2.322, 22.77], [8.432, 0.573, 24.78], [4.617, 0.575, 23.264], [10.252, 0.623, 21.136], [8.155, 8.462, 19.56], [0.689, 9.402, 20.656], [4.502, 9.305, 20.317], [4.617, 4.077, 23.261], [0.239, 8.018, 16.706], [3.351, 6.336, 19.51], [2.08, 4.894, 20.02], [0.778, 9.32, 22.77], [8.749, 2.324, 22.964], [2.03, 2.324, 24.357], [3.175, 7.574, 24.786], [0.343, 5.877, 20.426], [9.849, 8.728, 14.27], [5.514, 7.353, 16.836], [6.4, 1.239, 11.342], [5.142, 2.668, 18.808], [1.736, 10.254, 17.325], [7.639, 4.826, 13.884], [3.871, 8.37, 18.632], [9.05, 8.28, 16.024], [2.259, 3.745, 16.89], [7.353, 3.899, 20.508], [2.184, 2.255, 20.638], [7.38, 0.489, 15.162], [8.683, 6.523, 15.408], [0.443, 1.719, 15.842], [8.398, 2.283, 14.964], [5.836, 1.428, 14.15], [4.749, 0.709, 21.103], [5.214, 5.725, 18.991], [2.066, 10.28, 14.604]]}, "run_times": ["melt and quench of 2 cells with the learned potential PET-MAD, 64 runs (163 atoms): 2,052 to 5,131 s each on 4 vCPUs (AMD EPYC, Intel Xeon).", "r²SCAN relaxation, 128 runs (163 atoms): 124 to 1,197 s each on 16 vCPUs (AMD EPYC, Intel Xeon).", "HSE06 single point, 4 runs (163 atoms): 412 to 1,347 s each on 16 vCPUs (AMD EPYC, Intel Xeon)."]}